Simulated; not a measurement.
{"formula": "HgBeTe2", "space_group": "Cm", "property": "Seebeck coefficient against doping and temperature", "of": {"carriers": "electrons"}, "method": {"name": "Boltzmann equation at a constant relaxation time, on HSE06's bands with spin–orbit coupling, as our own script fitted them to its levels and r²SCAN's", "program": "The DFT code and BoltzTraP2 26.3.1", "known_error": "In our tests on 16 doped crystals with gaps under 1 eV in r²SCAN, it missed 66 measured coefficients by 20 μV/K in the median, and nine in ten by under 70."}, "notes": ["BoltzTraP2 interpolated the bands from 463 k-points that symmetry leaves distinct, and misses further points near the edges by about 2 meV.", "Each mass is that of one parabolic band with as many electrons and the same conductivity or Seebeck coefficient.", "The values without an axis are for grains of all orientations side by side. In so low a symmetry the axes are the conductivity's principal ones, which are found anew at each doping and temperature.", "While one sign of carrier conducts, the coefficient depends on how the relaxation time changes with energy, and not on its length. The second set of values has scattering in proportion to the density of states, which in doped crystals missed measurements by more, nearly always falling short, and sometimes had the wrong sign.", "The highest power factor is sought among the dopings of 10¹⁷ to 10²¹ per cm³ that give the coefficient the carriers' own sign, and leave the Fermi level within 0.5 eV of the gap.", "Doping only moves the Fermi level in the static crystal's bands, which is crude at 10²¹ per cm³. Phonon drag and polarons are left out, and whether the crystal can be so doped or so heated isn't calculated.", "The remaining notes are on the crystal's structure and ground state.", "Without spin–orbit coupling, a narrow gap in r²SCAN+rVV10 of a compound of Sb, Te, Hg or Tl can be too wide as well as too narrow.", "With spin–orbit coupling a gap in r²SCAN+rVV10 is usually too narrow, so it needn't be nearer the real one than the gap without."], "caution": "Some of these results are doubtful; see the notes after them.", "values": {"net_doping_per_cm3": [1e+18, 1e+19, 1e+20, 1e+21], "seebeck_coefficient_microvolt_per_K": {"300 K": [-375, -233, -124, -37], "600 K": [-567, -375, -205, -72], "900 K": [-644, -448, -260, -103]}, "seebeck_coefficient_with_scattering_by_density_of_states_microvolt_per_K": {"300 K": [-213, -51, -27, -18], "600 K": [-376, -188, -68, -35], "900 K": [-478, -284, -126, -50]}, "seebeck_coefficient_by_axis_microvolt_per_K": {"best conducting": {"300 K": [-409, -261, -130, -36], "600 K": [-582, -388, -209, -70], "900 K": [-649, -452, -261, -100]}, "second": {"300 K": [-363, -222, -126, -38], "600 K": [-565, -374, -208, -74], "900 K": [-646, -450, -263, -104]}, "third": {"300 K": [-314, -168, -80, -44], "600 K": [-502, -314, -168, -81], "900 K": [-607, -412, -238, -113]}}, "conductivity_over_relaxation_time_1e18_per_ohm_m_s": {"300 K": [0.13, 1.1, 8.5, 63], "600 K": [0.088, 0.86, 7.8, 61], "900 K": [0.075, 0.74, 7.1, 58]}, "conductivity_over_relaxation_time_by_axis_1e18_per_ohm_m_s": {"best conducting": {"300 K": [0.18, 1.7, 15, 110], "600 K": [0.15, 1.5, 14, 110], "900 K": [0.13, 1.3, 13, 110]}, "second": {"300 K": [0.13, 1.1, 7.8, 62], "600 K": [0.084, 0.82, 7.3, 60], "900 K": [0.071, 0.71, 6.8, 57]}, "third": {"300 K": [0.077, 0.55, 2.4, 14], "600 K": [0.03, 0.28, 2.0, 13], "900 K": [0.02, 0.2, 1.7, 13]}}, "undoped_seebeck_coefficient_microvolt_per_K": {"900 K": -119}, "undoped_seebeck_coefficient_with_scattering_by_density_of_states_microvolt_per_K": {"900 K": 130}, "undoped_seebeck_coefficient_by_axis_microvolt_per_K": {"best conducting": {"900 K": 219}, "second": {"900 K": -545}, "third": {"900 K": 88}}, "undoped_conductivity_over_relaxation_time_1e18_per_ohm_m_s": {"900 K": 0.0011}, "undoped_conductivity_over_relaxation_time_by_axis_1e18_per_ohm_m_s": {"best conducting": {"900 K": 0.0015}, "second": {"900 K": 0.0014}, "third": {"900 K": 0.00036}}, "undoped_carriers_of_each_sign_per_cm3": {"900 K": 7700000000000000.0}, "fermi_level_above_the_conduction_band_bottom_eV": {"300 K": [-0.02, 0.05, 0.14, 0.35], "600 K": [-0.16, -0.04, 0.1, 0.34], "900 K": [-0.33, -0.15, 0.04, 0.32]}, "conductivity_mass_in_electron_masses": {"300 K": [0.22, 0.25, 0.33, 0.45], "600 K": [0.32, 0.33, 0.36, 0.46], "900 K": [0.38, 0.38, 0.4, 0.48]}, "seebeck_mass_in_electron_masses": {"300 K": [0.4, 0.59, 1.0, 1.2], "600 K": [0.89, 0.92, 1.1, 1.2], "900 K": [1.1, 1.1, 1.1, 1.2]}, "highest_power_factor_over_relaxation_time_1e10_W_per_m_K2_s": {"300 K": 13, "600 K": 39, "900 K": 67}, "doping_at_that_power_factor_per_cm3": {"300 K": 1e+20, "600 K": 3e+20, "900 K": 5e+20}, "seebeck_coefficient_at_that_power_factor_microvolt_per_K": {"300 K": -106, "600 K": -130, "900 K": -145}, "gap_of_these_bands_eV": 1.37}, "structure": {"cell": {"a": 14.12, "b": 4.239, "c": 7.535, "beta": 98.85}, "sites": [["Hg", "2a", 0, 0, 0], ["Hg", "2a", 0.2409, 0, 0.722], ["Be", "2a", 0.4896, 0, 0.47], ["Be", "2a", 0.7483, 0, 0.2392], ["Te", "2a", 0.2015, 0, 0.0754], ["Te", "2a", 0.4415, 0, 0.7651], ["Te", "2a", 0.6643, 0, 0.5006], ["Te", "2a", 0.9237, 0, 0.3214]], "relaxed_in": "r²SCAN+rVV10", "starting_structure": "a calculated one from the Alexandria database"}, "ground_state": {"method": "r²SCAN+rVV10", "program": "dft", "energy_above_hull_meV_per_atom": 35, "magnetic_order": "none"}, "notes_on_the_results": {"notes": ["The bands are r²SCAN's, corrected by a fit to HSE06's own levels at 43 k-points. Near the edges the fit misses a point that is left out of it by about 6 meV, on average.", "The bands have a gap of 1.37 eV, against a gap of 0.98 eV in r²SCAN with spin–orbit coupling.", "Within 0.3 eV of their bottom, the conduction bands have minima at Γ (one valley), at the zone-boundary point k = (0.5, 0.5, −0.5) (2 valleys, 0.08 eV higher), at the zone-boundary point k = (1, 0, 0) (one valley, 0.10 eV higher), at the zone-boundary point k = (0.5, 0.5, −0.5) (2 valleys, 0.20 eV higher) and further off at other points. Here k is in the reciprocal axes of the conventional cell. Valleys with a barrier of under 15 meV between them count as one.", "The undoped values hang on the gap, and the coefficient above all on the assumption that electrons and holes have the same relaxation time. At 900 K the two sets disagree even in its sign, so the bands alone don't settle it. At 900 K they hold only for a perfect crystal, since a real one's defects can outnumber so few carriers. At 300 and 600 K the gap is too wide for the sums to give them."]}, "run_times": {"this_property": ["r²SCAN single point, 2 runs (8 atoms): 12 s (48 k-points) and 28 s (200 k-points) on 4 vCPUs (Intel Xeon).", "r²SCAN single point with band energies, 2 runs (8 atoms, 48 k-points): 31 s (bands at 97 k-points) and 39 s (bands at 17 k-points) on 4 vCPUs (Intel Xeon).", "r²SCAN+SOC single point with band energies, 7 runs (8 atoms, 48 k-points): from 13 s (bands at 7 k-points) to 60 s (bands at 93 k-points) on 16 vCPUs (Intel Xeon), summing to 4.0 min.", "Gaussian-process model of a hybrid's correction to the bands, 3 runs: 2 to 3 s each on 4 vCPUs (Intel Xeon), summing to 8 s.", "HSE06+SOC single point with band energies, 2 runs (8 atoms, 16 k-points, light settings): 2.5 min (bands at 16 k-points) and 4.3 min (bands at 20 k-points) on 16 vCPUs (Intel Xeon).", "BoltzTraP2, band interpolation and Boltzmann transport (8 atoms, 14 bands, 463 irreducible k-points): 30 s on 4 vCPUs (Intel Xeon).", "BoltzTraP2, band interpolation and search for valleys (8 atoms, 14 bands, 463 irreducible k-points): 25 s on 4 vCPUs (Intel Xeon).", "Together these used 3.1 vCPU-hours."]}}